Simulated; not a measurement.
{"material": "amorphous In₆₀Sn₁₄W₁₄Ga₁₂ oxide", "family": "amorphous oxide semiconductors", "design": {"base": "In", "second": "Ga", "second_percent": 12, "third": "W", "third_percent": 14, "fourth": "Sn", "fourth_percent": 14}, "nominal_atomic_percent": {"Ga": 4.32, "In": 21.58, "O": 64.03, "Sn": 5.04, "W": 5.04}, "method": "One cell of this glass, which learned potentials quenched from the melt and DFT then relaxed. One cell's values scatter about the glass's. Springs kept the hot anions from pairing. So fast a quench leaves more disorder than a real glass has, and the composition may really crystallise or unmix. VASP then calculated the cells in r²SCAN+rVV10 at one k-point, without spin. A cell counts as relaxed if no force is over 0.15 eV/Å. A learned potential proposes how the ions follow a strain or a field, and directions in which it slides are pinned. That can leave one cell's modulus a fifth too high. The moduli are Voigt's averages, an upper bound. Neighbours are counted within 1.32 times the cation's usual distance to its three nearest anions, and their means are over the cations. The mean bond length averages each kind of bond's median. The formation energy is from the elements' crystals and molecules, whose runs had their own cutoff and k-meshes, with no correction. The electrons' responses are plain r²SCAN's. ε∞ is from our DFT code, by perturbation theory on a 3×3×3 mesh, with the cells as VASP had relaxed them. The ions' part of κ is VASP's, with Born charges from a finite field at one k-point. The spectrum is VASP's, of independent electrons on a 3×3×3 mesh, with the empty bands raised by HSE06's shift. Tauc's line is fitted where α is 30,000 to 200,000 per cm, and no gap is given where it ends well below the cells' lowest transitions. The index is at 633 nm, from our DFT code's ε∞, with that spectrum's dispersion.", "check_against_measurements": {"summary": "Against measurements on dense films and bulk glasses of oxides and oxynitrides, this method's mean error, and its root-mean-square error in a change, were: density 1% low and 5% (45 cases); Young's modulus 18% low and 21% (29 cases); index 1% high and 3% (34 cases); dielectric constant κ 3% low and 37% (76 cases); Tauc gap 13% low and 23% (31 cases, and 1 with no value). Over amorphous materials of all sorts, they were 1% high and 2% for 50 bond lengths, and 1% high and 13% for 53 coordination numbers. No formation energy or thermal conductivity was compared. Those cases had ε∞ from VASP's finite field at one k-point, so the index and κ with our DFT code's ε∞ haven't been compared with measurements.", "properties": {"density": {"bar": "met", "least_change_taken_as_resolved": "12%"}, "Young's modulus": {"bar": "missed, with an error in a change of 21% (23% among films), against a bar of 11% and 64% for predicting no change", "least_change_taken_as_resolved": "26%"}, "refractive index": {"bar": "missed, with an error in a change of 4.1% among films, against a bar of 3.5% and 19% for predicting no change", "least_change_taken_as_resolved": "7%"}, "dielectric constant κ": {"bar": "missed, with an error in a change of 37% (45% among films), against a bar of 15% and 90% for predicting no change", "least_change_taken_as_resolved": "57%"}, "mean bond length": {"bar": "missed, with an error in a change of 2.7% among films, against a bar of 2% and 22% for predicting no change", "least_change_taken_as_resolved": "4%"}, "mean coordination number": {"bar": "missed, with an error in a change of 13% (15% among films), against a bar of 10% and 69% for predicting no change", "least_change_taken_as_resolved": "17%"}}}, "atoms_in_the_cell": {"Ga": 4, "In": 22, "O": 64, "Sn": 5, "W": 5}, "density_g_per_cm3": 6.71, "youngs_modulus_gpa": 104.708, "mean_coordination": 5.5, "mean_bond_length_angstrom": 2.091, "formation_energy_ev_per_atom": -1.887, "static_dielectric_constant": 15.225, "refractive_index": 2.109, "tauc_gap_ev": 3.204, "bulk_modulus_gpa": 89.458, "shear_modulus_gpa": 40.12, "electronic_dielectric_constant": 4.239, "hse06_gap_between_levels_at_gamma_ev": 2.915, "failures": [], "structure_from_the_learned_potential": {"cubic_cell_side_angstrom": 11.03, "positions_angstrom": {"Ga": [[2.241, 9.863, 8.863], [5.431, 0.172, 2.869], [9.744, 3.057, 9.686], [8.401, 6.61, 0.066]], "In": [[4.679, 9.175, 6.338], [4.287, 8.222, 3.327], [7.087, 8.091, 8.285], [7.146, 3.467, 1.12], [2.066, 8.006, 0.664], [2.219, 10.805, 3.936], [1.805, 7.342, 5.954], [7.618, 0.178, 6.447], [3.598, 6.765, 8.66], [9.359, 4.602, 3.498], [2.656, 2.332, 9.674], [6.51, 5.907, 6.111], [0.832, 2.639, 1.746], [5.62, 8.309, 0.162], [10.165, 0.487, 4.39], [2.424, 4.151, 6.263], [7.525, 2.414, 4.231], [9.353, 10.87, 9.098], [0.634, 5.3, 10.481], [3.96, 5.1, 0.714], [4.243, 3.085, 3.224], [5.721, 0.312, 9.394]], "O": [[6.899, 6.872, 10.101], [10.885, 7.498, 6.875], [8.677, 6.68, 3.817], [2.263, 5.855, 7.374], [7.936, 3.392, 10.072], [0.12, 9.068, 0.234], [7.263, 4.573, 4.46], [10.587, 1.518, 9.073], [3.004, 8.661, 7.7], [9.022, 10.989, 0.22], [10.721, 3.556, 0.154], [4.299, 1.255, 10.486], [5.224, 10.329, 1.211], [5.3, 7.206, 7.334], [3.324, 2.782, 7.617], [5.435, 4.637, 2.284], [9.677, 0.231, 6.878], [0.246, 4.244, 3.043], [0.704, 2.708, 6.54], [3.023, 8.744, 4.986], [10.119, 10.02, 2.734], [2.174, 0.633, 8.392], [6.121, 1.688, 5.745], [2.502, 4.32, 10.309], [3.942, 6.983, 10.738], [3.36, 0.871, 5.433], [2.408, 5.575, 4.763], [3.63, 1.023, 2.711], [8.0, 5.475, 1.505], [8.946, 8.813, 9.03], [8.103, 0.447, 4.432], [8.239, 7.134, 6.507], [8.532, 8.215, 1.072], [5.605, 3.938, 10.846], [8.586, 2.946, 2.442], [9.687, 2.69, 4.884], [6.682, 9.424, 6.686], [8.517, 2.866, 7.135], [2.627, 9.597, 2.184], [7.523, 0.541, 8.555], [4.163, 3.346, 5.283], [0.765, 6.424, 1.263], [0.729, 1.133, 3.156], [4.691, 0.172, 7.494], [2.906, 9.626, 10.54], [5.895, 7.643, 2.041], [6.041, 1.933, 2.743], [4.748, 4.915, 8.707], [9.439, 9.111, 5.064], [1.404, 7.189, 9.636], [5.763, 9.308, 9.466], [3.141, 6.81, 2.254], [9.915, 5.163, 5.714], [0.395, 9.796, 8.563], [0.272, 7.115, 4.326], [5.581, 6.818, 4.51], [5.187, 9.964, 4.157], [5.76, 2.494, 8.234], [1.82, 1.382, 0.37], [2.679, 3.994, 2.133], [7.222, 4.978, 7.848], [0.829, 10.818, 5.509], [10.471, 4.204, 8.351], [9.871, 6.389, 10.023]], "Sn": [[6.704, 6.101, 3.016], [10.703, 7.88, 8.846], [3.303, 0.076, 0.859], [1.542, 5.751, 3.001], [0.527, 0.709, 7.277]], "W": [[9.998, 3.605, 6.611], [6.238, 4.012, 9.008], [9.697, 9.586, 1.102], [4.443, 1.721, 6.521], [9.635, 7.432, 5.293]]}}, "structure_relaxed_by_dft": {"cubic_cell_side_angstrom": 10.975, "positions_angstrom": {"Ga": [[2.234, 9.823, 8.816], [5.47, 0.177, 2.847], [9.69, 3.045, 9.637], [8.34, 6.528, 0.042]], "In": [[4.665, 9.111, 6.308], [4.268, 8.188, 3.309], [7.049, 7.989, 8.216], [7.101, 3.399, 1.137], [2.059, 7.97, 0.667], [2.255, 10.755, 3.947], [1.784, 7.334, 5.934], [7.567, 0.157, 6.39], [3.555, 6.729, 8.628], [9.308, 4.634, 3.401], [2.635, 2.341, 9.638], [6.4, 5.784, 6.078], [0.8, 2.602, 1.773], [5.603, 8.266, 0.144], [10.115, 0.386, 4.399], [2.408, 4.144, 6.243], [7.538, 2.396, 4.205], [9.319, 10.808, 9.033], [0.632, 5.27, 10.419], [3.942, 5.085, 0.739], [4.242, 3.091, 3.261], [5.711, 0.296, 9.37]], "O": [[6.825, 6.77, 10.034], [10.805, 7.438, 6.849], [8.618, 6.701, 3.754], [2.199, 5.833, 7.362], [7.887, 3.367, 10.043], [0.101, 9.0, 0.221], [7.238, 4.549, 4.425], [10.547, 1.514, 9.016], [2.975, 8.618, 7.64], [8.952, 10.948, 0.218], [10.671, 3.533, 0.168], [4.288, 1.27, 10.433], [5.255, 10.301, 1.168], [5.241, 7.142, 7.28], [3.318, 2.807, 7.609], [5.408, 4.631, 2.296], [9.632, 0.282, 6.798], [0.253, 4.207, 3.073], [0.723, 2.706, 6.499], [3.003, 8.722, 4.949], [10.029, 9.91, 2.728], [2.18, 0.647, 8.352], [6.108, 1.694, 5.691], [2.499, 4.322, 10.267], [3.92, 6.957, 10.692], [3.327, 0.98, 5.404], [2.415, 5.577, 4.752], [3.651, 1.028, 2.712], [7.973, 5.417, 1.506], [8.877, 8.754, 9.004], [8.037, 0.397, 4.355], [8.152, 7.052, 6.443], [8.422, 8.165, 1.015], [5.566, 3.929, 10.806], [8.609, 2.909, 2.417], [9.67, 2.612, 4.878], [6.662, 9.349, 6.643], [8.411, 2.892, 7.071], [2.638, 9.547, 2.173], [7.494, 0.537, 8.498], [4.237, 3.443, 5.318], [0.746, 6.384, 1.264], [0.727, 1.086, 3.169], [4.679, 0.169, 7.447], [2.905, 9.589, 10.491], [5.87, 7.62, 2.025], [6.052, 1.957, 2.69], [4.699, 4.891, 8.649], [9.364, 9.089, 5.106], [1.403, 7.169, 9.599], [5.731, 9.233, 9.376], [3.128, 6.77, 2.242], [9.849, 5.14, 5.634], [0.377, 9.75, 8.52], [0.255, 7.091, 4.292], [5.536, 6.795, 4.497], [5.165, 9.933, 4.147], [5.75, 2.489, 8.177], [1.805, 1.375, 0.381], [2.666, 3.961, 2.153], [7.203, 5.005, 7.849], [0.865, 10.693, 5.515], [10.416, 4.178, 8.289], [9.811, 6.324, 9.945]], "Sn": [[6.668, 6.089, 3.007], [10.642, 7.841, 8.811], [3.306, 0.096, 0.864], [1.539, 5.718, 2.997], [0.548, 0.737, 7.222]], "W": [[9.92, 3.578, 6.543], [6.201, 4.015, 8.981], [9.611, 9.52, 1.08], [4.452, 1.751, 6.527], [9.558, 7.389, 5.267]]}}, "run_times": ["r²SCAN response to a field in our DFT code, 4 runs (100 atoms): 29 to 33 s each on one H100."]}